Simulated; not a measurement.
{"formula": "C18H22CoN4O16", "space_group": "P-1", "property": "Bader charges", "method": {"name": "r²SCAN+rVV10, with Bader's analysis of the density", "program": "our DFT code", "known_error": "In our tests on over 100 crystals, our DFT code's and VASP's mean charges of an element differed by 0.01 e in the median, and by about 0.3 e at most, in perchlorates, where our DFT code's match a calculation with all the electrons."}, "notes": ["Sites are numbered by element in the order of the structure's list, and are given only where an element's atoms differ by 0.05 e or more.", "A Bader charge is not an oxidation state: in a salt it's usually smaller, and in an alloy it also counts how the atoms share the space.", "Our own script averages the atoms' charges, and gives any maximum of the density on a bond between two like atoms of a non-metal or metalloid to those atoms.", "The remaining notes are on the crystal's structure and ground state.", "Without a U, the gap in r²SCAN+rVV10 of a compound with moments on an open d shell can be several times too narrow.", "r²SCAN+rVV10 can choose the wrong magnetic order, or give one to a crystal that really has none."], "caution": "The crystal's structure or ground state is in some doubt; see the notes after the results.", "values": {"mean_charges_e": {"N": 0.39, "H": 0.18, "Co": 1.46, "C": 0.37, "O": -0.86}, "charges_of_unlike_sites_e": {"H1": 0.02, "H2": 0.06, "H3": 0.07, "H4": 0.05, "H5": 0.64, "H6": 0.17, "H7": 0.03, "H8": 0.14, "H9": 0.03, "H10": 0.15, "H11": 0.65, "C1": 0.45, "C2": 0.47, "C3": 0.23, "C4": 0.05, "C5": 1.76, "C6": 0.03, "C7": 0.03, "C8": 0.04, "C9": 0.24, "O1": -0.48, "O2": -0.48, "O3": -1.2, "O4": -1.25, "O5": -1.22, "O6": -0.48, "O7": -1.27, "O8": -0.49}, "mean_basin_volumes_Å3": {"N": 7.3, "H": 5.3, "Co": 9.0, "C": 9.2, "O": 15.7}}, "structure": {"cell": {"a": 6.278, "b": 8.604, "c": 11.724, "alpha": 89.42, "beta": 98.95, "gamma": 107.29}, "sites": [["N", "2i", 0.1173, 0.4423, 0.703], ["N", "2i", 0.4408, 0.7755, 0.5304], ["H", "2i", 0.1327, 0.9767, 0.6923], ["H", "2i", 0.1222, 0.111, 0.2504], ["H", "2i", 0.0468, 0.3597, 0.0634], ["H", "2i", 0.0674, 0.7737, 0.7388], ["H", "2i", 0.2507, 0.8803, 0.9074], ["H", "2i", 0.2471, 0.3691, 0.5062], ["H", "2i", 0.3138, 0.4648, 0.0271], ["H", "2i", 0.2719, 0.8618, 0.3262], ["H", "2i", 0.291, 0.396, 0.1705], ["H", "2i", 0.3414, 0.3297, 0.8741], ["H", "2i", 0.3995, 0.2231, 0.0301], ["Co", "1a", 0, 0, 0], ["C", "2i", 0.055, 0.8948, 0.7561], ["C", "2i", 0.2252, 0.3676, 0.0788], ["C", "2i", 0.2825, 0.3554, 0.6922], ["C", "2i", 0.331, 0.3295, 0.5837], ["C", "2i", 0.3243, 0.8188, 0.1052], ["C", "2i", 0.3885, 0.3074, 0.7927], ["C", "2i", 0.3972, 0.8004, 0.3203], ["C", "2i", 0.4481, 0.7701, 0.2132], ["C", "2i", 0.4936, 0.2509, 0.581], ["O", "2i", 0.0094, 0.4729, 0.614], ["O", "2i", 0.0971, 0.4793, 0.8004], ["O", "2i", 0.1694, 0.9549, 0.8698], ["O", "2i", 0.1823, 0.8902, 0.119], ["O", "2i", 0.246, 0.2145, 0.0459], ["O", "2i", 0.3094, 0.8554, 0.532], ["O", "2i", 0.367, 0.7829, 0.0085], ["O", "2i", 0.4798, 0.285, 0.3845]], "relaxed_in": "r²SCAN+rVV10", "starting_structure": "a measured one from the Crystallography Open Database"}, "ground_state": {"method": "r²SCAN+rVV10", "program": "our DFT code", "energy_above_hull_meV_per_atom": 428, "magnetic_order": "ferromagnetic", "kind_of_order_is_decided_in_this_method": false}, "notes_on_the_results": {"notes": ["The basins leave out 4% of the cell, where the density is under 0.001 electrons per bohr³.", "The remaining notes are on the crystal's structure and ground state.", "Its volume ends 9% smaller than in the measured structure from which it began. The calculation leaves out thermal and zero-point expansion.", "The magnetic order is undecided, since the lowest states are too close to rank with confidence."]}, "run_times": {"this_property": ["Our DFT code, r²SCAN+rVV10 single point with Bader charges (61 atoms, 72 k-points, spin-polarised): 3.5 min on 16 vCPUs (Intel Xeon)."]}}